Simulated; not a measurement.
{"formula": "Sr2Cu4Ge3Si", "space_group": "P-4m2", "property": "band gap", "method": {"name": "HSE06, without phonons or spin–orbit coupling", "program": "dft", "known_error": "In our tests HSE06 closed several narrow gaps, of up to 0.3 eV, and an optical one of 0.75 eV. A zero can also be false where the real crystal has a lower symmetry."}, "values": {"band_gap_eV": 0.0}, "structure": {"cell": {"a": 4.214, "c": 10.182}, "sites": [["Sr", "2g", 0, 0.5, 0.2481], ["Cu", "1a", 0, 0, 0], ["Cu", "1b", 0.5, 0.5, 0], ["Cu", "2g", 0, 0.5, 0.6252], ["Ge", "1c", 0.5, 0.5, 0.5], ["Ge", "2g", 0, 0.5, 0.8735], ["Si", "1d", 0, 0, 0.5]], "relaxed_in": "r²SCAN", "starting_structure": "a calculated one from the Alexandria database"}, "ground_state": {"method": "r²SCAN", "program": "dft", "energy_above_hull_meV_per_atom": 74, "band_gap_eV": 0.0, "magnetic_order": "none"}, "run_times": {"this_property": ["HSE06 single point with band energies (10 atoms, 147 k-points, bands at 9 k-points): 51 s on 16 vCPUs (AMD EPYC)."]}}